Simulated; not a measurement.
{"formula": "LaFe3Al2", "space_group": "P6/mmm", "property": "plasma frequency and Fermi velocity", "method": {"name": "r²SCAN", "program": "The DFT code and BoltzTraP2 26.3.1", "known_error": "In our tests on 28 metals, its plasma frequencies missed the measured ones by 13% in the median and were mostly too high, most of all in the magnets Fe and FeSn, at 1.7 and 2.6 times the measured."}, "notes": ["BoltzTraP2 interpolated the bands from 216 irreducible k-points. The sums over the Fermi surface are at 300 K, without spin–orbit coupling. The plasma frequency is Drude's, unscreened. All electrons are taken to have one mean free path λ, which isn't calculated. Correlations that make electrons heavier are left out.", "These are the figures of the magnetic order that is given, and can change much with that order.", "The remaining notes are on the crystal's structure and ground state.", "r²SCAN puts the magnetic metals Cr, Fe and Co too low in energy beside many of their compounds, so one that has been made can seem unstable, most of all where that element is among its competing phases.", "r²SCAN can give a metal moments that are too large, or that the real one lacks, and can choose the wrong order."], "values": {"plasma_frequency_eV": 2.61, "rms_fermi_velocity_1e5_m_per_s": 3.09, "resistivity_times_mean_free_path_1e-16_ohm_m2": 23.2, "lowest_plasma_frequency_eV": 2.43, "highest_plasma_frequency_eV": 2.7, "resistivity_times_mean_free_path_along_best_axis_1e-16_ohm_m2": 22.1, "resistivity_times_mean_free_path_along_worst_axis_1e-16_ohm_m2": 25.7}, "structure": {"cell": {"a": 5.287, "c": 4.162}, "sites": [["La", "1a", 0, 0, 0], ["Fe", "3g", 0.5, 0, 0.5], ["Al", "2c", "1/3", "2/3", 0]], "relaxed_in": "r²SCAN", "starting_structure": "a calculated one from the Alexandria database"}, "ground_state": {"method": "r²SCAN", "program": "dft", "energy_above_hull_meV_per_atom": 142, "magnetic_order": "antiferromagnetic"}, "notes_on_the_results": {"notes": ["The plasma frequency is 2.70 eV in the ab plane and 2.43 along c, with a root mean square of 2.61. On their own k-mesh, these sums have 0.46 states per eV and atom at the Fermi level.", "The resistivity times λ is 22.1 × 10⁻¹⁶ Ω m² in the ab plane and 25.7 along c, with a harmonic mean of 23.2."]}, "run_times": {"this_property": ["r²SCAN single point with band energies, 5 runs (12 atoms, 600 k-points, spin-polarised): from 15 s (bands at 48 k-points) to 31 s (bands at 320 k-points) on 16 vCPUs, summing to 1.8 min.", "BoltzTraP2, band interpolation and Boltzmann transport, 3 runs (12 atoms, 12 bands): from 4 s (48 irreducible k-points) to 5 s (216 irreducible k-points) on 4 vCPUs (AMD EPYC), summing to 13 s.", "Together these used 30 vCPU-minutes."]}}